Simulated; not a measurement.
{"formula": "Sr2ErGaS5", "space_group": "Cmc2_1", "property": "refractive index and optical absorption", "method": {"name": "r²SCAN by independent particles, moved to HSE06's gap, without excitons, local fields, phonons or spin–orbit coupling", "program": "our DFT code", "known_error": "We have no test with 4f electrons held in the core, and in our tests on 54 other crystals with direct gaps over 1.2 eV, it missed the refractive index measured below the gap by 3% on average."}, "notes": ["The 4f electrons of Er are held in the core, so every transition from or to them is missing, and the real crystal can absorb light below these onsets.", "The onsets share the error of HSE06's gap. In our tests on six semiconductors with 4f electrons in the core, HSE06's gap was narrower than the measured one, mostly an edge of absorption, by 0.35 eV on average and by up to 0.6.", "The remaining notes are on the crystal's structure and ground state.", "Er is calculated as trivalent, with its 4f electrons held in the core, so their moment and levels are left out. Its PAW file is pslibrary's, regenerated with an added f projector that was set by agreement with VASP.", "The gap in r²SCAN is usually too narrow, but the 4f levels that are left out, above all Pr's and Tb's, can really lie inside a wide gap, and make the real one narrower still."], "structure": {"cell": {"a": 3.923, "b": 17.711, "c": 12.343}, "sites": [["Sr", "4a", 0, 0.1163, 0], ["Sr", "4a", 0, 0.1269, 0.358], ["Er", "4a", 0, 0.2074, 0.655], ["Ga", "4a", 0, 0.4432, 0.2504], ["S", "4a", 0, 0.0452, 0.6466], ["S", "4a", 0, 0.2933, 0.0094], ["S", "4a", 0, 0.3177, 0.3087], ["S", "4a", 0, 0.3536, 0.6761], ["S", "4a", 0, 0.4979, 0.9086]], "relaxed_in": "r²SCAN", "starting_structure": "a calculated one from the Alexandria database"}, "values": {"refractive_index_at_long_wavelengths": 2.26, "electronic_permittivity": 5.12, "refractive_index_at_589_nm": 2.36, "refractive_index_at_589_nm_by_polarisation": {"along a": 2.39, "along b": 2.32, "along c": 2.37}, "birefringence_at_long_wavelengths": 0.055, "birefringence_at_589_nm": 0.069, "abbe_number": 16, "onset_of_direct_absorption_at_1_per_μm_eV": 3.01, "onset_above_band_gap_eV": 0.12, "onset_of_direct_absorption_at_10_per_μm_eV": 4.34, "direct_absorption_at_589_nm_per_μm": 0, "efficiency_of_an_ideal_solar_cell_0.5_μm_thick_by_direct_absorption_percent": 4.4}, "ground_state": {"method": "r²SCAN", "program": "our DFT code", "energy_above_hull_meV_per_atom": 17, "magnetic_order_without_4f_moments": "none"}, "notes_on_the_results": {"notes": ["Every transition is moved up by 0.62 eV, which makes the least direct gap 2.88 eV, as in HSE06. That is also its band gap.", "The transition across r²SCAN's least direct gap, at Γ, is weak: its Kane energy 2|p|²/m is 0.62 eV, as a mean over polarisations (0.00 along a, 1.9 along b and 0.00 along c). The first transition at that point whose mean Kane energy is 1 eV or more lies 0.10 eV higher.", "Some polarisation reaches 1 per μm at 2.95 eV, and at 3.08 eV all of them do, a spread of 0.13 eV. By axis, it is first reached at 3.08 eV along a, 2.95 eV along b and 3.00 eV along c.", "Up to 10 eV, the mean ε₂, smoothed by 0.1 eV, has a peak of 8.6 at 7.7 eV.", "Sunlight (AM1.5G) offers 2.5 mA/cm² above the band gap of 2.88 eV, of which a film 500 nm thick on a mirror, with no reflection at its front, absorbs 1.8. With only the radiative loss of a perfect absorber with that gap, a film's efficiency would be 4.4%."]}, "run_times": {"this_property": ["Our DFT code, HSE06 single point with band energies (18 atoms, 24 k-points, bands at 2 k-points): 2.0 min on 16 vCPUs (AMD EPYC).", "Our DFT code, r²SCAN single point with independent-particle optics (18 atoms, 81 k-points, 183 bands, k·p interpolation between the k-points): 94 s on 4 vCPUs (AMD EPYC).", "Our DFT code, r²SCAN single point with independent-particle optics (18 atoms, 81 k-points, 1 k-point for the optics, 61 empty bands): 47 s on 4 vCPUs (AMD EPYC).", "Together these used 42 vCPU-minutes."]}}